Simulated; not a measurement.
{"formula": "YAg6Ga2", "space_group": "P4/mmm", "property": "orbital make-up of the electronic states", "method": {"name": "r²SCAN, with Löwdin's projections of the states", "program": "our DFT code", "known_error": "In our tests on 61 crystals, our DFT code and VASP agreed within 0.05 eV on a centre and 1 point on a share nine times in ten, but another choice of orbitals often changes a share by 10 to 60% of itself, and typically moves a centre by 0.1 eV, or by 0.3 for an early metal's d and 0.7 for a metal's p."}, "notes": ["Our DFT code projects the states on free atoms' orbitals, made orthogonal by Löwdin's method, and our own script averages over energy, so counts and shares are approximate.", "A shell's centre is the mean energy of the middle 80% of its filled states, over all its element's atoms, and its marks are the means around their 10% and 90% points. Its count includes its share of the bonds, so a formally empty shell has one too.", "Energies are from the Fermi level, and states are counted down to −12 eV, or −17 for Y 4d, Ga 4s and Ga 4p. A shell may have gaps between its marks, so its centre is a mean and needn't be a level. Weight in a distant band can pull a mark far out, and the centre too.", "Densities of states are of both spins, and are converged to about 5%, except beside narrow peaks and in dips. Those at the Fermi level are averaged over about 0.1 eV, so beside a steep edge they take in its tail.", "The rest of the states lies in shells that aren't named, such as most elements' outer s, or in no orbital, as between the atoms. Most metals' empty p shells aren't projected on, so their neighbours' counts and shares take in part of that weight.", "The d shell of Y is wide enough to take in part of the neighbours' states, so its weight in the filled states and at the Fermi level can be too high."], "values": {"filled_shells": {"Y 4d": {"electrons_per_atom": 2.0, "centre_eV": -2.12, "lower_mark_eV": -6.7, "upper_mark_eV": -0.2}, "Ag 4d": {"electrons_per_atom": 9.8, "centre_eV": -4.95, "lower_mark_eV": -6.2, "upper_mark_eV": -3.7}, "Ga 4s": {"electrons_per_atom": 1.2, "centre_eV": -7.1, "lower_mark_eV": -9.0, "upper_mark_eV": -2.2}, "Ga 4p": {"electrons_per_atom": 2.6, "centre_eV": -2.9, "lower_mark_eV": -6.6, "upper_mark_eV": -0.5}}, "states_at_the_fermi_level_per_eV_per_atom": 0.4, "mean_states_per_eV_per_atom_in_ranges_from_the_fermi_level": {"−1.5 to 0 eV": 0.38, "−0.3 to 0 eV": 0.4, "0 to 0.3 eV": 0.41, "0 to 1.5 eV": 0.34}, "shares_at_the_fermi_level_percent": {"Ga 4p": 30, "Y 4d": 26, "Ag 4d": 9, "Ga 4s": 3, "the rest": 31}, "states_at_the_fermi_level_per_eV_per_atom_of_its_element": {"Y 4d": 0.95, "Ag 4d": 0.056, "Ga 4s": 0.061, "Ga 4p": 0.54}}, "structure": {"cell": {"a": 4.186, "c": 9.532}, "sites": [["Y", "1a", 0, 0, 0], ["Ag", "1b", 0, 0, 0.5], ["Ag", "1d", 0.5, 0.5, 0.5], ["Ag", "4i", 0, 0.5, 0.2888], ["Ga", "2h", 0.5, 0.5, 0.1252]], "relaxed_in": "r²SCAN", "starting_structure": "a calculated one from the Alexandria database"}, "ground_state": {"method": "r²SCAN", "program": "our DFT code", "energy_above_hull_meV_per_atom": 53, "magnetic_order": "none"}, "notes_on_the_results": {"notes": ["Within 1.5 eV of the Fermi level the density of states, per eV and atom and averaged over about 0.1 eV, is highest (0.42) at −1.40 eV. Within 1.5 eV of the Fermi level it is lowest (0.28) at +0.75 eV."]}, "run_times": {"this_property": ["Our DFT code, r²SCAN single point with density of states (9 atoms, 324 k-points, 1,792-point k-mesh for the density of states): 16 s on 16 vCPUs (AMD EPYC)."]}}